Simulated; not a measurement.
{"step": "CH2N* → CH2* + N*", "face": "CoSi₂(110)", "about": "Part of a network of reactions for the thermal atomic layer deposition of CoSi2 on itself. The slab was cut from the crystal at rev-vdW-DF2's lattice (a = 5.349 Å), and is 7.6 Å thick, with its lowest 60% of atoms held and Co and Si outermost. In rev-vdW-DF2 its surface energy is 16% above that of the lowest face that was tried, (111), at chemical potentials midway between those of the film's equilibria with its two neighbouring solids. In rev-vdW-DF2's tests of this slab with Cl, CO and an adatom, a finer k-mesh than the energies' moved an energy of adsorption by up to 0.03 eV (1.8%), a wider cell (where the site was the same) by 0.02 eV (1.3%), and more held layers by 0.03 eV (1.8%), where the percentages are of those energies' mean size.", "method": "Plane-wave PAW DFT in our DFT code. rev-vdW-DF2 made the structures and vibrations, from starts that learned potentials proposed, and r²SCAN+rVV10, optB88-vdW and RPBE are single points on those structures. optB88-vdW is close kin to rev-vdW-DF2, so their agreement shows little, and RPBE has no dispersion, so it binds large fragments too weakly. A star marks what is adsorbed. Each fragment is alone in its cell on a clean face, where a film that grows is crowded and rough. Energies are electronic, with no zero-point energy unless they say so. The slab is Co30Si60, with its lowest 54 atoms held, in a cell of 1.21 nm² by 22.5 Å, with a dipole correction. Its k-mesh is 2×2 shifted for structures and 3×3 shifted for energies, which are extrapolated from a Gaussian smearing of 0.2 eV. Each energy had a search for lower electronic states. rev-vdW-DF2's also tested for a magnet, and the other methods have spin only where it found one. Wavenumbers are with the slab held still, so by the reduced mass the stretch of a bond to one of its atoms is too low, by up to about half where that atom is much the lighter. Reactants and products are each at their lowest found, and apart, from runs that aren't among those timed here. Atoms count as bonded within 1.22 times the sum of their covalent radii plus 0.1 Å, and hollows of different stacking aren't told apart.", "search": "The learned potential PET-MAD began 18 scans and 40 guesses with the bonds half made, and refined the lowest, which it also tried at 24 other places. Another learned potential climbed from 32 copies of the lowest tops. DFT tried 3 of the lowest paths, and a lower one may exist. Moves between sites and conformers are taken to be faster than the step. One calculator jumped between all these structures, which is the likely cause of any warning on its trajectory's energy.", "known_errors": ["Against 15 barriers of small molecules on Ru, Rh, Ir and NiAl, derived from measurements (three are those of functionals that match molecular beams, one of them RPBE), the mean absolute error was 0.41 eV (46% of the mean size) in rev-vdW-DF2, 0.50 (55%) in r²SCAN+rVV10, 0.35 (39%) in optB88-vdW and 0.16 (18%) in RPBE. On average rev-vdW-DF2 put the 7 from the gas 0.56 eV (77%) too low, the 5 splittings on the surface 0.29 eV (31%) too low and the 3 recombinations 0.28 eV (22%) too high. In rev-vdW-DF2, 29 differences between them of over 0.2 eV (0.87 on average) were 58% off, and 86% had the right sign. So rev-vdW-DF2 missed our pass mark (0.2 eV and 25%, with differences under 50% off and 85% right in sign). RPBE met it. Trends between faces are barely tested. No measured case had a halogen, a precursor or a large ligand, or was on Mo or a silicide.", "A random 162 steps were searched again on PET-MAD alone, about three times as hard and from another seed. In rev-vdW-DF2 its top was over 0.1 eV lower (about 14% of a typical barrier) in 24, and that much higher in 11. Only 10 of the lower ones were converged saddles that lead to the products, and those were at most 0.5 eV lower.", "As a test of the program alone, VASP made r²SCAN+rVV10 single points on the same structures for 1099 steps of smaller fragments without spin. Its barriers differed from our DFT code's by a mean 0.004 eV (0.6% of their mean size), and by at most 0.03."], "outcome": "The top is a saddle that was converged on DFT's forces, with a negative curvature along its mode. DFT relaxations from its two sides gave the structures before and after it. Those could stop at 0.05 eV/Å, so either may be a shelf and no true minimum.", "top_above_the_reactants_eV": {"rev-vdW-DF2": 1.3, "r²SCAN+rVV10": 1.18, "optB88-vdW": 1.31, "RPBE": 1.5, "range": "0.32 eV, 24% of their mean size (0.13 eV without RPBE)"}, "reaction_energy_eV": {"rev-vdW-DF2": -0.22, "r²SCAN+rVV10": -0.45, "optB88-vdW": -0.28, "RPBE": -0.02, "range": "0.43 eV, 177% of their mean size (0.23 eV without RPBE)", "signs": "too near zero to tell"}, "rates": {"about": "By transition-state theory, at kT/h over the highest in free energy of the top and the two sides, with no tunnelling, diffusion or count of equivalent paths. Where two fragments meet, a constant is per site, and is to be multiplied by both coverages. The adsorbate's atoms vibrate harmonically on a rigid slab, with imaginary modes and those under 50 cm⁻¹ raised to that, which understates the entropy of what is loosely bound.", "°C": [200, 300, 400], "forward": {"rev-vdW-DF2_zero_point_change_to_the_top_eV": -0.08, "rev-vdW-DF2_prefactor_over_the_top_at_300_°C_per_s": "3.4e+12", "log10_rate_constant_per_s": {"rev-vdW-DF2": [-0.4, 1.9, 3.5], "r²SCAN+rVV10": [0.8, 2.9, 4.4], "optB88-vdW": [-0.6, 1.7, 3.3], "RPBE": [-2.6, 0.0, 1.9], "range": [3.4, 2.9, 2.5], "range_without_RPBE": [1.4, 1.2, 1.1]}}, "backward": {"rev-vdW-DF2_zero_point_change_to_the_top_eV": -0.03, "rev-vdW-DF2_prefactor_over_the_top_at_300_°C_per_s": "9.5e+12", "log10_rate_constant_per_s": {"rev-vdW-DF2": [-2.8, 0.0, 1.9], "r²SCAN+rVV10": [-4.0, -1.0, 1.1], "optB88-vdW": [-3.7, -0.7, 1.4], "RPBE": [-2.9, -0.1, 1.9], "range": [1.2, 1.0, 0.8], "range_without_RPBE": [1.2, 1.0, 0.8]}}}, "in_rev-vdW-DF2": {"apart": {"CH2N*": "N to 2 Si", "CH2*": "C to 2 Si", "N*": "N to 1 Co and 2 Si"}, "along_the_path": {"before": {"eV_against_the_top_on_the_structures_mesh": -1.01, "parting_C1–N4_Å": 1.43, "bonded": "C to 1 Co and 1 Si; N to 2 Si"}, "top": {"eV_against_the_top_on_the_structures_mesh": 0.0, "parting_C1–N4_Å": 2.16, "bonded": "C to 1 Co and 1 Si; N to 1 Co and 2 Si"}, "after": {"eV_against_the_top_on_the_structures_mesh": -1.25, "parting_C1–N4_Å": 3.26, "bonded": "C to 1 Co and 1 Si; N to 1 Co and 2 Si"}}, "at_the_top": {"bonds_to_the_slab_Å": {"C1–Co(s)": [1.9], "C1–Si(s)": [2.25], "N4–Si(s)": [1.69, 1.7], "N4–Co(s)": [2.31]}, "own_bonds_Å": {"C1–H2": 1.1, "C1–H3": 1.1}, "bader_charge_e": -2.06, "bader_charges_e": {"C1": -0.4, "H2": 0.05, "H3": 0.06, "N4": -1.78}, "work_function_eV": {"clean": 5.09, "with_it": 4.92}, "d_band_centre_of_the_bonded_atoms_when_clean_eV": -1.32, "largest_move_of_a_slab_atom_Å": 0.31, "wavenumbers_cm-1": "320i 133 201 317 518 646 766 894 953 1345 2921 2997", "structure_Å": "C1 0.00 0.00 1.20; H2 -1.09 0.08 1.13; H3 0.29 -0.20 2.24; N4 -0.44 -2.00 0.51; Co(s) 1.35 0.71 0.06; Si(s) 1.08 -1.53 -0.05; Co(s) -0.45 -1.95 -1.79; Si(s) -1.97 -2.54 -0.02"}}, "run_times": ["a search for a fragment's poses with the learned potential PET-MAD (94 atoms): 269 s on 16 vCPUs (AMD EPYC).", "a search for a step's saddles with the learned potential PET-MAD (94 atoms): 592 s on 16 vCPUs (AMD EPYC).", "rev-vdW-DF2 search for a saddle and its ends in our DFT code, with the learned potential PET-MAD choosing the steps, 2 runs (94 atoms): 511 to 710 s each on 16 vCPUs (AMD EPYC, Intel Xeon).", "rev-vdW-DF2 relaxation of a slab in our DFT code (90 atoms): 25 s on 16 vCPUs (AMD EPYC).", "rev-vdW-DF2 single point on a slab in our DFT code, with a search for lower electronic states, 3 runs (90 to 94 atoms): 28 to 349 s each on 16 vCPUs (AMD EPYC, Intel Xeon).", "r²SCAN+rVV10 single point on a slab in our DFT code, with a search for lower electronic states, 2 runs (90 to 94 atoms): 234 to 327 s each on 16 vCPUs (Intel Xeon).", "optB88-vdW single point on a slab in our DFT code, with a search for lower electronic states, 2 runs (90 to 94 atoms): 46 to 240 s each on 16 vCPUs (Intel Xeon).", "RPBE single point on a slab in our DFT code, with a search for lower electronic states, 2 runs (90 to 94 atoms): 50 to 58 s each on 16 vCPUs (AMD EPYC, Intel Xeon).", "searches for saddles and their ends with a learned potential, and not DFT (94 atoms): 19 s on one shared H100.", "rev-vdW-DF2 force constants of an adsorbate by finite differences in our DFT code (94 atoms): 344 s on 16 vCPUs (AMD EPYC)."]}